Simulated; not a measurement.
{"formula": "Ba2Ag2Zn15", "space_group": "R-3m", "property": "electric field gradients and quadrupole couplings", "method": {"name": "r²SCAN", "program": "dft", "known_error": "In our tests on 74 crystals, 83 quadrupole couplings of various elements lay typically 10% from the measured ones, and within 25% four times in five, though small ones can be far off."}, "notes": ["The gradients are for atoms at rest. Vzz is the tensor's principal value of largest size. A coupling is the size of eQVzz/h, for the isotope's tabulated quadrupole moment Q (Stone, IAEA, INDC(NDS)-0833, 2021). A site's number counts its element's sites in the structure's order."], "caution": "Some of these results are doubtful; see the notes after them.", "values": {"sites": {"Ba": {"Vzz_1e21_V_per_m2": 1.88, "asymmetry": 0.0, "isotope": "137Ba", "quadrupole_coupling_size_MHz": 10.7, "highest_NQR_line_MHz": 5.37}, "Ag": {"Vzz_1e21_V_per_m2": 5.44, "asymmetry": 0.0}, "Zn1": {"Vzz_1e21_V_per_m2": 2.0, "asymmetry": 0.44, "Vzz_axis": "at right angles to c", "isotope": "67Zn", "quadrupole_coupling_size_MHz": 5.91, "highest_NQR_line_MHz": 1.71}, "Zn2": {"Vzz_1e21_V_per_m2": 2.94, "asymmetry": 0.79, "Vzz_axis": "at right angles to c", "isotope": "67Zn", "quadrupole_coupling_size_MHz": 8.67, "highest_NQR_line_MHz": 2.37}, "Zn3": {"Vzz_1e21_V_per_m2": -0.68, "asymmetry": 0.23, "Vzz_axis": "at right angles to c", "isotope": "67Zn", "quadrupole_coupling_size_MHz": 2.0, "highest_NQR_line_MHz": 0.595}}}, "structure": {"cell": {"a": 9.333, "c": 13.443}, "sites": [["Ba", "6c", 0, 0, 0.3448], ["Ag", "6c", 0, 0, 0.1051], ["Zn", "9d", 0.5, 0, 0.5], ["Zn", "18f", 0.2837, 0, 0], ["Zn", "18h", 0.165, 0.835, 0.1747]], "relaxed_in": "r²SCAN", "starting_structure": "a calculated one from the Alexandria database"}, "ground_state": {"method": "r²SCAN", "program": "dft", "energy_above_hull_meV_per_atom": 72, "magnetic_order": "none"}, "notes_on_the_results": {"notes": ["At Ba and Ag, a coarser mesh of k-points may change the gradient by up to a quarter, or by 0.04 × 10²¹ V/m² where it is small."]}, "run_times": {"this_property": ["r²SCAN single point with electric field gradients, 2 runs (19 atoms): 21 s (7×7×7 k-mesh) and 36 s (9×9×9 k-mesh) on 16 vCPUs (Intel Xeon)."]}}